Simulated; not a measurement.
{"formula": "Ba2YbSbO6", "space_group": "Fm-3m", "property": "phonon spectrum", "method": {"name": "harmonic phonons by finite displacements in r²SCAN", "program": "The DFT code for the forces and phonopy 4.13 for the interpolation, with our own scripts for the force constants and sums"}, "notes": ["The force constants are from frozen waves at 4 distinct wavevectors, on a superlattice that is at least 11 Å across.", "Its magnetic state has less symmetry than its space group, as has any distortion that comes with it, which can split modes, and where it makes two kinds of one named point, the softer is listed.", "The LO–TO splitting is from Born charges and ε∞ found by perturbation theory with PBEsol+U, on the crystal as relaxed in PBEsol+U, with a U of 5.4 eV on Yb, so the longitudinal modes and the highest frequency are less sure than the rest.", "The sums over the modes are given whether or not the crystal survives to each temperature, and leave out anharmonicity, thermal expansion and the spins' part.", "An instability between the calculated wavevectors could be missed, as could a weak one to a uniform strain.", "The Debye temperature is that of a Debye spectrum with the same mean frequency, and can lie far from the usual one, which rests on the sound waves.", "A negative frequency is an imaginary one.", "Wavevectors q are in the reciprocal axes of the conventional cell.", "The values leave out spin–orbit coupling.", "The remaining notes are on the crystal's structure and ground state.", "r²SCAN binds trivalent Yb too weakly, by about 0.6 eV for each Yb atom beyond its usual error, and divalent YbCl₂ by 0.4, in our tests against measurement. It also puts Yb's filled 4f levels too high, which narrows the gap of a compound of divalent Yb or closes it.", "Beside the open 4f shell of trivalent Ce, Eu or Yb, the gap in r²SCAN usually opens at the 4f levels, and was 4 to 8 times too narrow in our tests on five oxides.", "With spin–orbit coupling a gap in r²SCAN is usually too narrow, so it needn't be nearer the real one than the gap without.", "r²SCAN can choose the wrong magnetic order, or give one to a crystal that really has none."], "caution": "Some of these results are doubtful; see the notes after them.", "structure": {"cell": {"a": 8.38}, "sites": [["Ba", "8c", 0.25, 0.25, 0.25], ["Yb", "4a", 0, 0, 0], ["Sb", "4b", 0.5, 0.5, 0.5], ["O", "24e", 0.2622, 0, 0]], "relaxed_in": "r²SCAN", "starting_structure": "a measured one from the Crystallography Open Database"}, "values": {"has_imaginary_modes": null, "highest_frequency_cm-1": null, "optical_frequencies_at_gamma_cm-1": null, "frequencies_at_zone_boundary_cm-1": null, "dispersion_cm-1": null, "density_of_states": null, "mean_frequency_cm-1": null, "mean_frequency_by_element_cm-1": null, "debye_temperature_of_the_mean_frequency_K": null, "widest_gap_cm-1": null, "branch_groups": null, "zero_point_energy_meV_per_atom": null, "vibrational_free_energy_meV_per_atom": null, "vibrational_entropy_J_per_K_mol_atoms": null, "isochoric_heat_capacity_J_per_K_mol_atoms": null, "isochoric_specific_heat_at_298_K_J_per_g_K": null, "mean_on_site_force_constant_N_per_m": null, "rms_displacement_along_one_axis_at_298_K_Å": null, "rms_displacement_along_one_axis_at_0_K_Å": null}, "ground_state": {"method": "r²SCAN", "program": "dft", "energy_above_hull_meV_per_atom": 0, "magnetic_order": "ferromagnetic", "kind_of_order_is_decided_in_this_method": false}, "notes_on_the_results": {"notes": ["Harmonic force constants are symmetric, but those from this crystal's frozen waves depart from that by up to 1.9 eV/Å², where under 0.01 is usual. So the waves' forces are unsound, perhaps because the electrons didn't keep one state as the atoms moved, and they don't show whether the crystal would distort. None of the spectrum's numbers counts as a value.", "No mode is imaginary at the wavevectors that were calculated. Between them the interpolation dips to 50i cm⁻¹ in a few modes, which is probably its own error. Calculated directly at q = (2/5, 0, 0), where it gave 48i, the lowest mode is 49 cm⁻¹.", "The mode of 57 cm⁻¹ at Γ is within the calculation's noise of zero, and so might be imaginary.", "The optical frequencies at Γ are without the shift of the longitudinal modes, which takes none above the highest.", "The zone's boundary is listed only where a wave doubles the cell. The softest mode there has 80% of its kinetic energy on Ba and 19% on Yb, and moves the atoms mostly across the wavevector. Ba moves furthest.", "The displacements are unsettled and may be far off, and the sums at 50 to 200 K are less sure than the rest, since they rest on the longest waves, which the interpolation makes too soft.", "The forces are those of its calculated ferromagnetic order at 0 K.", "The dispersion's lines are in the reciprocal axes of the conventional cell, and run from Γ up to the wave that doubles the primitive cell. A point with * is interpolated, which is least sure for the lowest branches, and can make a real mode imaginary. At ζ = 0 the longitudinal modes have their shift for that direction. The moments make some equivalent directions unlike. Each line is only one of those, and its indices don't say which. Here the interpolation may well make the lowest modes too soft.", "The remaining notes are on the crystal's structure and ground state.", "The magnetic order is undecided, since the lowest states are too close to rank with confidence."], "on_the_method": {"known_error": "This calculation's forces are unsound, so the errors that the method had in our tests don't apply to it."}}, "run_times": {"this_property": ["r²SCAN single point, 14 runs (spin-polarised): from 28 s (10 atoms, 8×8×8 k-mesh) to 12 min (20 atoms, 256 k-points) on 16 vCPUs (AMD EPYC), summing to 1.7 h.", "r²SCAN single point, 31 runs (spin-polarised): from 7.4 min (20 atoms, 256 k-points) to 2.3 h (50 atoms, 81 k-points) on 32 vCPUs, summing to 14 h.", "r²SCAN single point, with its SCF unconverged, 54 runs (spin-polarised): from 14 min (20 atoms, 256 k-points) to 2.3 h (50 atoms, 81 k-points) on 16 vCPUs (AMD EPYC), summing to 35 h.", "PBEsol+U single point, 8 runs (10 atoms, spin-polarised): from 7 s (50 k-points, light settings) to 90 s (4×4×4 k-mesh) on 4 vCPUs (AMD EPYC), summing to 4.4 min.", "PBEsol+U search for the lowest filling of the orbitals, 2 runs (10 atoms, 16 k-points, spin-polarised, light settings): 6 to 75 s each on 4 vCPUs (AMD EPYC).", "PBEsol+U relaxation (10 atoms, 4×4×4 k-mesh, spin-polarised, 8 steps): 1.9 min on 4 vCPUs (AMD EPYC).", "PBEsol+U relaxation (10 atoms, 7×7×7 k-mesh, spin-polarised, 2 steps): 37 s on 16 vCPUs (AMD EPYC).", "PBEsol+U single point with band energies, 3 runs (10 atoms, 7×7×7 k-mesh, spin-polarised): from 30 s (bands at 11 k-points) to 38 s (bands at 61 k-points) on 4 vCPUs (AMD EPYC), summing to 1.7 min.", "PBEsol+U DFPT permittivity and Born charges with their ground state (10 atoms, 5×5×5 k-mesh, 6×6×6 k-mesh for the field's response in a reduced basis, 10×10×10 k-mesh for the sum of the electric susceptibility, spin-polarised): 70 s on 16 vCPUs (AMD EPYC).", "phonopy, phonon spectrum and thermal properties from given force constants (10 atoms): 2 s on 4 vCPUs (AMD EPYC).", "phonopy, phonon density of states from given force constants (10 atoms): 1 s on 4 vCPUs (AMD EPYC).", "phonopy, phonon dispersion from given force constants (10 atoms): 2 s on 4 vCPUs (AMD EPYC).", "Together these used 1029 vCPU-hours."]}}